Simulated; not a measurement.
{"formula": "LiBiHfS4", "space_group": "Imma", "property": "elastic stiffness", "method": {"name": "r²SCAN, from the stresses under strains of about 1% with the atoms relaxed, at 0 K", "program": "dft", "known_error": "In our tests of r²SCAN on semiconductors and insulators without moments, the bulk modulus was typically 6% from the measured one (167 crystals), and the shear modulus 4%, mostly too high (57)."}, "notes": ["The constants are the independent ones, in Voigt's notation, with x along a and y in the plane of a and b.", "The first three moduli are a polycrystal's, as Hill's means of Reuss's and Voigt's bounds, and they give the sound speeds and the Debye temperature. The hydrostatic bulk modulus is a single crystal's, in the limit of zero pressure. The minimum conductivity is Cahill's estimate of what vibrations alone would carry in the same solid fully disordered, at high temperature, and isn't the crystal's.", "An elastically stable crystal can still have unstable vibrations.", "The values leave out spin–orbit coupling."], "caution": "The crystal's structure or ground state is in some doubt; see the notes after the results.", "values": {"bulk_modulus_GPa": 47.7, "shear_modulus_GPa": 24.5, "young_modulus_GPa": 62.7, "poisson_ratio": 0.28, "elastically_stable": true, "elastic_constants_GPa": {"C11": 98.7, "C12": 23.3, "C13": 31.2, "C22": 66.8, "C23": 39.6, "C33": 79.6, "C44": 31.2, "C55": 31.5, "C66": 16.1}, "density_g_per_cm3": 5.22, "hydrostatic_bulk_modulus_GPa": 47.3, "bulk_modulus_bounds_GPa": [47.3, 48.1], "shear_modulus_bounds_GPa": [23.1, 25.8], "universal_anisotropy_index": 0.61, "bulk_over_shear_modulus": 1.95, "young_moduli_along_x_y_z_GPa": [85.2, 46.4, 52.8], "linear_compressibilities_along_x_y_z_per_TPa": [6.16, 9.65, 5.35], "longitudinal_sound_speed_km_per_s": 3.92, "transverse_sound_speed_km_per_s": 2.16, "mean_sound_speed_km_per_s": 2.41, "debye_temperature_K": 250, "minimum_lattice_thermal_conductivity_W_per_m_K": 0.56}, "structure": {"cell": {"a": 7.521, "b": 7.897, "c": 11.188}, "sites": [["Li", "4e", 0, 0.25, 0.6242], ["Bi", "4a", 0, 0, 0], ["Hf", "4c", 0.25, 0.25, 0.25], ["S", "8h", 0, 0.0261, 0.2492], ["S", "8i", 0.2416, 0.25, 0.4767]], "relaxed_in": "r²SCAN", "starting_structure": "a calculated one from the Alexandria database"}, "ground_state": {"method": "r²SCAN", "program": "dft", "energy_above_hull_meV_per_atom": 5, "magnetic_order": "none"}, "notes_on_the_results": {"notes": ["The remaining notes are on the crystal's structure and ground state.", "Spin–orbit coupling narrows the gap in r²SCAN little, if at all. In our tests on such compounds of Pb, Bi or Po, that gap was typically 20 to 30% narrower than HSE06's, which may itself be too wide."]}, "run_times": {"this_property": ["r²SCAN relaxation in a fixed cell for the elastic constants, 7 runs (14 atoms, 72 k-points): from 8 s (4 steps) to 24 s (5 steps) on 16 vCPUs, summing to 2.0 min."]}}